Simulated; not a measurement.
{"formula": "SiS2", "space_group": "Ibam", "property": "an error bar on a formation energy", "method": {"name": "BEEF-vdW's ensemble, starting from the crystal as relaxed in r²SCAN+rVV10", "program": "VASP 6.6.1", "settings": {"compare": "elements"}, "run_in": "BEEF-vdW", "as_run": ["Energies in BEEF-vdW, by VASP. Each spread is one standard deviation over its ensemble of functionals, with the structures and densities held.", "The crystal was relaxed again in BEEF-vdW, and its volume grew by 15.1%."], "by_quantity": ["formation energy: BEEF-vdW, with its ensemble's spread"], "in_general": "The crystal, its elements and competing phases are relaxed in BEEF-vdW, which has an ensemble of variants (Wellendorff et al., 2012). All variants are GGAs with the same dispersion, so their spread misses shared errors. Of our 124 nonmagnetic compounds, 65% had a measured enthalpy within one spread. BEEF-vdW's formation enthalpies averaged 0.18 eV per atom too shallow for insulators, 0.12 for carbides, nitrides and borides, and about right for intermetallics. VASP gives the energies, their parts, forces and stresses, and ASE makes the ensemble's members from the parts. Our own scripts step the structures to their minima, take differences between phases, and work out the members' spread and shares."}, "notes": ["Energies in BEEF-vdW, by VASP. Each spread is one standard deviation over its ensemble of functionals, with the structures and densities held.", "It wasn't set against any competing phase."], "structure": {"cell": {"a": 5.537, "b": 9.543, "c": 5.524}, "sites": [["Si", "4a", 0, 0, 0.25], ["S", "8j", 0.211, 0.1184, 0]], "relaxed_in": "r²SCAN+rVV10", "starting_structure": "a measured one from the Crystallography Open Database"}, "values": {"formation_energy_in_BEEF-vdW_in_eV_per_atom": "-0.696 (relaxed again to a b axis 10% longer than its ground state's)", "spread_of_the_formation_energy_over_BEEF-vdW's_ensemble_in_eV_per_atom": "0.039 (relaxed again to a b axis 10% longer than its ground state's)"}, "notes_on_the_results": {"notes": ["The crystal was relaxed again in BEEF-vdW, and its volume grew by 15.1%.", "Formation energy: −0.696 eV per atom, with a spread of 0.039, from Si (space group Fd-3m) and orthorhombic S₈ (space group Fddd).", "In BEEF-vdW the crystal relaxed again to a b axis 10% longer than its ground state's. So a difference from a value for the ground state's structure may be partly the structure's."], "on_the_method": {"uncertainty_of_the_calculation": {"formation energy": "0.04 eV per atom"}}}, "run_times": {"this_calculation": ["VASP, BEEF-vdW single point (6 atoms, 32 k-points, light settings): 15 s on 16 vCPUs (AMD EPYC).", "The learned potential PET-OMat, finite-difference Hessian to precondition DFT's relaxation, 3 runs (6 atoms): 7 to 12 s each on 4 vCPUs (AMD EPYC), summing to 27 s.", "VASP, BEEF-vdW relaxation, 3 runs (6 atoms): from 65 s (32 k-points, 3 steps) to 2.9 min (32 k-points, 6 steps) on 16 vCPUs (AMD EPYC), summing to 5.1 min.", "VASP, BEEF-vdW single point with its error ensemble, 2 runs: 25 s (2 atoms, 8×8×8 k-mesh) and 41 s (6 atoms, 128 k-points) on 16 vCPUs.", "VASP, BEEF-vdW single point with its error ensemble (32 atoms, 32 k-points): 2.8 min on 32 vCPUs (AMD EPYC).", "Together these used 3.2 vCPU-hours."]}}